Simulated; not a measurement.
{"subject": "A step of wet etching: the Ti–N bond of Ti(OOH)(OH)₂–NHTi(OH)₃, attacked in water by H₃PO₄, with 3 further water molecules", "context": "The cluster is a free molecule that stands for one site of titanium nitride in peroxide, with no lattice to hold it. A metal starts with at most four neighbours here, fewer than it has in many solids, and so may react far more easily than its film. Its levels include its uptake of water, which is taken to be fast, so they aren't like for like with a nonmetal's. It can take up only the case's own few waters, which it shares with any second metal, so it may still have too few. The etchant is met in hot phosphoric acid. Clusters and etchants are crossed systematically, so this needn't be a workable etch, and one step's rate isn't a film's etch rate.", "cluster_smiles": "O[O][Ti:1]([OH])([OH])[NH:2][Ti]([OH])([OH])[OH]", "etchant_smiles": "[OH:3]P(O)(O)=O", "numbered_atoms": "1 is the centre, 2 leaves it, and 3 or an atom like it attacks. Protons on N, O, S and halogens are free to move, so the names are of the starting forms.", "total_charge": 0, "method": {"search": "A learned potential (OrbMol-v2), with a correction for the solvent that we fitted to DFT, searched at random for the complexes, intermediates and saddles, with protons passing directly or by way of the other molecules. It kept only paths on which the named etchant breaks the named bond, though a water may bind the centre too, and which leave the cluster's other bonds whole. So an attack by another of the molecules, on another bond or on a capping group may be faster. It also left out structures with a further bridge to a metal, which can be much lower. Most of that search ran on a quicker network that we taught to copy the potential, which then refined the lowest. A second search tried more of the waters on each metal, and other ways of sharing them and their protons, at the minima and saddles of the likelier paths, and a third did so again at those that then seemed to decide the barrier. DFT converged those that seemed clearly lower, and ωB97M-V chose among them. B3LYP-D4 binds each of a metal's ligands about 10 kJ/mol more weakly than ωB97M-V. That, and its liking for H₃O⁺, were then allowed for in choosing those forms, the paths and the side wells. All structures are closed shells, so no path by way of radicals, or of the solid's own electrons and holes, was searched.", "structures_and_vibrations": "B3LYP-D4 in PySCF, in a C-PCM continuum of water with SMD's radii (but at least 2 Å for metals), then converged the lowest candidates, followed each saddle downhill to both its ends by relaxations in short steps, and gave the vibrations, by differences of its forces. Its basis is def2-SVP on H to F, and def2-TZVP on heavier atoms without the main groups' f functions, with diffuse functions on N, chalcogens and halogens. Every structure, vibration and energy here is from DFT or beyond. ", "energies": "Final energies are single points by PySCF, in the def2-TZVPD basis with density fitting, in SMD's continuum of water at 25 °C, with SMD18's radii for Br and I and at least 2 Å for each metal. Elements past Kr have def2's scalar-relativistic core potentials, and there is no other relativity, no spin–orbit coupling and no counterpoise correction. The second continuum is C-PCM, with 1.2 times the van der Waals radii (1.32 Å for H, and at least 2.4 Å for metals) and no surface tensions. The values in a vacuum are on the same structures. There most ions with two or more negative charges don't bind their last electrons, which only the basis holds in. CCSD(T) is a composite estimate of its basis limit in a vacuum, with ωB97M-V's solvation energy added: Hartree–Fock in quadruple zeta, MP2's correlation extrapolated from triple and quadruple zeta (both by PySCF), and Psi4's DLPNO-CCSD(T) less its local MP2 in triple zeta, with its normal cut-offs, but for a tight one on pairs and looser ones on triples. The bases are jun-cc-pV(n+d)Z for H, B to F and Al to Cl, cc-pwCVnZ for the d block, and aug-cc-pwCVnZ less its highest diffuse shell for the heavier p block, with core potentials from Cu on. The d block's outer cores and the heavier p block's d shells are correlated, and other cores are frozen. On 14 small reactions of ours, the local approximation was 0.014 eV (0.6% of their mean size) from canonical CCSD(T) on average, and at most 0.04 eV (3%), and bound every complex a little too weakly.", "charges_and_bond_orders": "Charges, Wiberg's bond orders (both in intrinsic atomic orbitals) and frontier levels are ωB97M-V's in SMD. Atoms are numbered by their lines in that point's own structure, and angles are in degrees.", "free_energies": "A free energy adds to each method's energy the zero-point and thermal terms of a rigid rotor and harmonic oscillator, with Grimme's free-rotor entropy for soft modes, at 1 mol/L. Each state is the lowest arrangement that was found for it, with no symmetry number or entropy of conformers, so values are for one bond. Changes of conformer and of hydrogen bonds, the moves of protons away from an intermediate's centre or within the reactants' and products' complexes, and a metal's uptake of water are all taken to be fast.", "barriers_and_rates": "The barrier is the largest rise in free energy along the path, from the separate reactants, their complex, or any intermediate that is reached before that rise's top. B3LYP-D4, with estimated thermal terms, judges which minima off the path are so reached. But where such a minimum seemed deep enough to raise the barrier, and its way in lay within about 30 kJ/mol of that top, ωB97M-V at 25 °C settles it for all methods. Every method's barrier is along the path that is lowest by ωB97M-V, which needn't be its own lowest. Rates are Eyring's, with no tunnelling or recrossing. The continuum is that of pure water at 25 °C at every temperature, which is a rough stand-in for a hot or concentrated bath, and its own entropy is counted in the energy. Bringing molecules together costs a gas's entropy here, so a barrier from the separate reactants probably grows too fast with temperature, by roughly 15 kJ/mol in 100 K, and these rates give no reliable activation energy."}, "known_errors": "These calculations missed their check against measurements, in every method. On 31 measured rates of molecules in water, ωB97M-V's barriers are 13 kJ/mol (17%) off on average, which is over a hundredfold in rate. It orders 49 of 53 clearly different pairs of molecules' rates rightly, but its differences are about as far off as the measured ones are large. Against 19 etch rates of Si, Ge and their compounds, each taken as one site's barrier, it's 27 kJ/mol (30%) off, and orders only 16 of 21 clear pairs rightly, so it doesn't predict selectivities. Its 22 activation energies are 30 kJ/mol (51%) too low on average. No molecule tested an oxidation, fluoride's attack on Si, or any bond of Si or Ge but Si–O, and nothing tested HfO₂, ZrO₂, a low-k film or any III–V compound but AlN. For metals, ωB97M-V's barriers are 15 kJ/mol (29%) too low on average for eight exchanges on dissolved Al and Ga. Against nine etch rates of metals' oxides they are 44 (54%) too low, and order only 8 of 14 clear pairs rightly. In our own tests, three new searches in place of the one, with an earlier and less thorough way of following them up, moved 102 barriers by 4 kJ/mol (6%) on average, 13 of them by over 10, and by at most 26. Converging and vibrating the structures again in a triple-zeta basis on every atom moved 21 smaller cases' barriers by 1.2 kJ/mol (1.4%) on average, and by at most 4. The forces leave out the grid's response. Adding it, on a finer grid, moved 34 structures' free energies by 0.3 kJ/mol on average (0.4% of a typical barrier), and by at most 3.", "separate_reactants": {"about": "The zero of every level is the cluster alone at 1 mol/L, and the etchant together with its waters at 1 mol/L, each in the continuum. The cluster's form has NH₂(Ti)(Ti) and O(Ti) in place of the named form's NH(Ti)(Ti) and OH(Ti), since none was found that is clearly lower by ωB97M-V. Its metal has taken up no more water there, so the other levels include any that it then binds.", "cluster": {"centre": "Ti3", "centre's_charge": 1.51, "centre's_neighbours": [{"atoms": "Ti3–N6", "group": "NH₂(Ti), which leaves", "length_ang": 2.068, "bond_order": 0.58, "charge": -0.94, "hydrogen_bonds_accepted": 0}, {"atoms": "Ti3–O1", "group": "OH(O)", "length_ang": 2.08, "bond_order": 0.37, "charge": -0.38, "hydrogen_bonds_accepted": 0, "angle_from_the_leaving_atom": 87}, {"atoms": "Ti3–O2", "group": "O(O)", "length_ang": 1.869, "bond_order": 0.8, "charge": -0.42, "hydrogen_bonds_accepted": 0, "angle_from_the_leaving_atom": 120}, {"atoms": "Ti3–O4", "group": "OH", "length_ang": 1.803, "bond_order": 1.06, "charge": -0.74, "hydrogen_bonds_accepted": 0, "angle_from_the_leaving_atom": 98}, {"atoms": "Ti3–O5", "group": "OH", "length_ang": 1.798, "bond_order": 1.06, "charge": -0.75, "hydrogen_bonds_accepted": 0, "angle_from_the_leaving_atom": 110}], "highest_filled_eV": -10.706, "lowest_empty_eV": 0.516}, "etchant_with_its_waters": {"molecules": "H₃PO₄ + 3 H₂O", "highest_filled_eV": -11.023, "imaginary_modes_counted_as_real_per_cm": ["14i"]}}, "mechanism": "binding first: the metal takes a new group, beside its waters or in place of one, and the bond breaks afterwards", "lowest_path_found": [{"point": "the reactants' complex", "molecules": "Ti₂H₁₄NO₁₀⁺ + H₂PO₄⁻", "free_energy_at_25_C_kJ_per_mol": {"ωB97M-V": -45.3, "PBE0-D3(BJ)": -30.2, "r²SCAN-D4": -45.5, "LC-ωPBE-D3(BJ)": -43.3, "ωB97M-V in C-PCM": -51.0}, "energy_without_thermal_terms_by_ωB97M-V_kJ_per_mol": -140.7, "centre": "Ti3", "centre's_charge": 1.44, "centre's_neighbours": [{"atoms": "Ti3–N6", "group": "NH₂(Ti), which leaves", "length_ang": 2.124, "bond_order": 0.55, "charge": -0.91, "hydrogen_bonds_accepted": 0}, {"atoms": "Ti3–O1", "group": "OH(O)", "length_ang": 2.067, "bond_order": 0.41, "charge": -0.36, "hydrogen_bonds_accepted": 0, "angle_from_the_leaving_atom": 82}, {"atoms": "Ti3–O2", "group": "O(O)", "length_ang": 1.9, "bond_order": 0.77, "charge": -0.41, "hydrogen_bonds_accepted": 0, "angle_from_the_leaving_atom": 124}, {"atoms": "Ti3–O4", "group": "OH₂", "length_ang": 2.206, "bond_order": 0.31, "charge": -0.72, "hydrogen_bonds_accepted": 0, "angle_from_the_leaving_atom": 80}, {"atoms": "Ti3–O5", "group": "OH", "length_ang": 1.846, "bond_order": 0.97, "charge": -0.78, "hydrogen_bonds_accepted": 0, "angle_from_the_leaving_atom": 93}, {"atoms": "Ti3–O17", "group": "OH₂", "length_ang": 2.246, "bond_order": 0.25, "charge": -0.7, "hydrogen_bonds_accepted": 0, "angle_from_the_leaving_atom": 157}, {"atoms": "Ti3–O18", "group": "OH", "length_ang": 1.933, "bond_order": 0.66, "charge": -0.8, "hydrogen_bonds_accepted": 1, "angle_from_the_leaving_atom": 89}]}, {"point": "saddle 1", "what": "Between the two ends of its descents, Ti3–O15 forms.", "unstable_mode_per_cm": "157i", "that_mode_mostly_changes": ["Ti3–O15"], "free_energy_at_25_C_kJ_per_mol": {"ωB97M-V": -15.5, "PBE0-D3(BJ)": 4.1, "r²SCAN-D4": 1.9, "LC-ωPBE-D3(BJ)": -16.8, "ωB97M-V in C-PCM": -11.5}, "energy_without_thermal_terms_by_ωB97M-V_kJ_per_mol": -111.1, "centre": "Ti3", "centre's_charge": 1.37, "centre's_neighbours": [{"atoms": "Ti3–N6", "group": "NH₂(Ti), which leaves", "length_ang": 2.144, "bond_order": 0.48, "charge": -0.95, "hydrogen_bonds_accepted": 0}, {"atoms": "Ti3–O2", "group": "O(O)", "length_ang": 1.947, "bond_order": 0.68, "charge": -0.48, "hydrogen_bonds_accepted": 1, "angle_from_the_leaving_atom": 93}, {"atoms": "Ti3–O4", "group": "OH₂", "length_ang": 2.132, "bond_order": 0.34, "charge": -0.72, "hydrogen_bonds_accepted": 0, "angle_from_the_leaving_atom": 159}, {"atoms": "Ti3–O5", "group": "O", "length_ang": 1.644, "bond_order": 1.96, "charge": -0.66, "hydrogen_bonds_accepted": 0, "angle_from_the_leaving_atom": 100}, {"atoms": "Ti3–O15", "group": "O(P)", "length_ang": 2.421, "bond_order": 0.16, "charge": -1.02, "hydrogen_bonds_accepted": 1, "angle_from_the_leaving_atom": 80}, {"atoms": "Ti3–O18", "group": "OH₂", "length_ang": 2.181, "bond_order": 0.29, "charge": -0.7, "hydrogen_bonds_accepted": 0, "angle_from_the_leaving_atom": 88}]}, {"point": "intermediate 1", "what": "an intermediate with the bond whole, and a new group other than water on the metal", "molecules": "Ti₂H₁₂PNO₁₂ + 2 H₂O", "free_energy_at_25_C_kJ_per_mol": {"ωB97M-V": -49.8, "PBE0-D3(BJ)": -43.5, "r²SCAN-D4": -49.9, "LC-ωPBE-D3(BJ)": -51.8, "ωB97M-V in C-PCM": -57.3}, "energy_without_thermal_terms_by_ωB97M-V_kJ_per_mol": -132.2, "centre": "Ti3", "centre's_charge": 1.49, "centre's_neighbours": [{"atoms": "Ti3–N6", "group": "NH₂(Ti), which leaves", "length_ang": 2.067, "bond_order": 0.59, "charge": -0.93, "hydrogen_bonds_accepted": 0}, {"atoms": "Ti3–O1", "group": "OH(O)", "length_ang": 2.091, "bond_order": 0.34, "charge": -0.39, "hydrogen_bonds_accepted": 0, "angle_from_the_leaving_atom": 96}, {"atoms": "Ti3–O2", "group": "O(O)", "length_ang": 1.871, "bond_order": 0.82, "charge": -0.41, "hydrogen_bonds_accepted": 0, "angle_from_the_leaving_atom": 90}, {"atoms": "Ti3–O4", "group": "OH", "length_ang": 1.793, "bond_order": 1.1, "charge": -0.71, "hydrogen_bonds_accepted": 0, "angle_from_the_leaving_atom": 99}, {"atoms": "Ti3–O5", "group": "OH₂", "length_ang": 2.16, "bond_order": 0.31, "charge": -0.72, "hydrogen_bonds_accepted": 0, "angle_from_the_leaving_atom": 175}, {"atoms": "Ti3–O15", "group": "O(P)", "length_ang": 1.92, "bond_order": 0.62, "charge": -0.93, "hydrogen_bonds_accepted": 0, "angle_from_the_leaving_atom": 87}]}, {"point": "saddle 2", "what": "Between the two ends of its descents, Ti3–N6 breaks and H34 moves from O13 to O8.", "unstable_mode_per_cm": "202i", "that_mode_mostly_changes": ["Ti3–N6"], "free_energy_at_25_C_kJ_per_mol": {"ωB97M-V": -18.6, "PBE0-D3(BJ)": -17.1, "r²SCAN-D4": -26.5, "LC-ωPBE-D3(BJ)": -12.7, "ωB97M-V in C-PCM": -26.5}, "energy_without_thermal_terms_by_ωB97M-V_kJ_per_mol": -93.5, "centre": "Ti3", "centre's_charge": 1.49, "centre's_neighbours": [{"atoms": "Ti3–N6", "group": "NH₂(Ti), which leaves", "length_ang": 2.659, "bond_order": 0.17, "charge": -0.9, "hydrogen_bonds_accepted": 0}, {"atoms": "Ti3–O1", "group": "OH(O)", "length_ang": 2.149, "bond_order": 0.33, "charge": -0.39, "hydrogen_bonds_accepted": 0, "angle_from_the_leaving_atom": 154}, {"atoms": "Ti3–O2", "group": "O(O)", "length_ang": 1.872, "bond_order": 0.82, "charge": -0.41, "hydrogen_bonds_accepted": 0, "angle_from_the_leaving_atom": 164}, {"atoms": "Ti3–O4", "group": "OH", "length_ang": 1.841, "bond_order": 0.94, "charge": -0.79, "hydrogen_bonds_accepted": 0, "angle_from_the_leaving_atom": 77}, {"atoms": "Ti3–O15", "group": "O(P)", "length_ang": 1.86, "bond_order": 0.78, "charge": -0.9, "hydrogen_bonds_accepted": 0, "angle_from_the_leaving_atom": 82}, {"atoms": "Ti3–O16", "group": "OH", "length_ang": 1.87, "bond_order": 0.8, "charge": -0.79, "hydrogen_bonds_accepted": 1, "angle_from_the_leaving_atom": 77}], "other_changing_bonds": [{"atoms": "O8–H34", "length_ang": 1.05, "bond_order": 0.6}, {"atoms": "O13–H34", "length_ang": 1.447, "bond_order": 0.23}]}, {"point": "the products' complex", "molecules": "TiH₆PO₉⁻ + TiH₁₀NO₅⁺", "free_energy_at_25_C_kJ_per_mol": {"ωB97M-V": -133.3, "PBE0-D3(BJ)": -119.9, "r²SCAN-D4": -141.2, "LC-ωPBE-D3(BJ)": -128.1, "ωB97M-V in C-PCM": -137.8}, "energy_without_thermal_terms_by_ωB97M-V_kJ_per_mol": -238.6, "centre": "Ti3", "centre's_charge": 1.47, "centre's_neighbours": [{"atoms": "Ti3–N6", "group": "NH₃(Ti), which leaves", "length_ang": 6.133, "bond_order": 0, "charge": -0.79, "hydrogen_bonds_accepted": 0}, {"atoms": "Ti3–O1", "group": "O(O)", "length_ang": 1.859, "bond_order": 0.86, "charge": -0.42, "hydrogen_bonds_accepted": 0}, {"atoms": "Ti3–O2", "group": "O(O)", "length_ang": 1.845, "bond_order": 0.9, "charge": -0.41, "hydrogen_bonds_accepted": 0}, {"atoms": "Ti3–O4", "group": "OH", "length_ang": 1.886, "bond_order": 0.78, "charge": -0.8, "hydrogen_bonds_accepted": 2}, {"atoms": "Ti3–O9", "group": "OH₂", "length_ang": 2.173, "bond_order": 0.31, "charge": -0.71, "hydrogen_bonds_accepted": 0}, {"atoms": "Ti3–O15", "group": "O(P)", "length_ang": 1.911, "bond_order": 0.68, "charge": -0.93, "hydrogen_bonds_accepted": 0}, {"atoms": "Ti3–O16", "group": "OH₂", "length_ang": 2.13, "bond_order": 0.34, "charge": -0.71, "hydrogen_bonds_accepted": 0}]}], "barrier": {"at_25_C_kJ_per_mol": {"ωB97M-V": 31.2, "PBE0-D3(BJ)": 34.3, "r²SCAN-D4": 47.4, "LC-ωPBE-D3(BJ)": 39.0, "ωB97M-V in C-PCM": 39.6}, "range_over_the_methods_kJ_per_mol": 16.2, "that_range_as_percent_of_ωB97M-V's_barrier": 52, "by_ωB97M-V_it_runs": "from intermediate 1 to saddle 2", "its_parts_by_ωB97M-V_kJ_per_mol": {"energy_in_a_vacuum": 68.0, "the_continuum": -29.2, "zero_point_energy": -6.3, "thermal_enthalpy": -0.3, "minus_T_times_entropy": -1.0}, "the_same_rise_by_the_structures'_B3LYP-D4_kJ_per_mol": 20.5}, "rates": [{"celsius": 25, "barrier_by_ωB97M-V_kJ_per_mol": 31.2, "log10_of_the_rate_per_second_with_1_mol_per_L_of_etchant": {"ωB97M-V": 7.3, "PBE0-D3(BJ)": 6.8, "r²SCAN-D4": 4.5, "LC-ωPBE-D3(BJ)": 6.0, "ωB97M-V in C-PCM": 5.9}}, {"celsius": 80, "barrier_by_ωB97M-V_kJ_per_mol": 31.1, "log10_of_the_rate_per_second_with_1_mol_per_L_of_etchant": {"ωB97M-V": 8.3, "PBE0-D3(BJ)": 7.9, "r²SCAN-D4": 5.9, "LC-ωPBE-D3(BJ)": 7.1, "ωB97M-V in C-PCM": 7.1}}, {"celsius": 160, "barrier_by_ωB97M-V_kJ_per_mol": 31.1, "log10_of_the_rate_per_second_with_1_mol_per_L_of_etchant": {"ωB97M-V": 9.2, "PBE0-D3(BJ)": 8.7, "r²SCAN-D4": 7.4, "LC-ωPBE-D3(BJ)": 8.3, "ωB97M-V in C-PCM": 8.3}}], "net_reaction": {"about": "That bond's reaction with the neutral reagent, between separate molecules in the continuum with no explicit water, each at 1 mol/L but for water, which is pure. The form of O[O][Ti]([OH])([OH])[NH][Ti]([OH])([OH])[OH] that is used has NH₂(Ti)(Ti) and O(Ti) in place of the named form's NH(Ti)(Ti) and OH(Ti), since none was found that is clearly lower by ωB97M-V. The form of [NH2][Ti]([OH])([OH])[OH] that is used has NH₃(Ti) and O(Ti) in place of the named form's NH₂(Ti) and OH(Ti), since none was found that is clearly lower by ωB97M-V. Against eight measured equilibria, ωB97M-V's net reactions are 28 kJ/mol (109%) too favourable for the four in which HF replaces a borate's OH, and 6 (47%) off on average for the rest.", "smiles": "O=P(O)(O)O + O[O][Ti]([OH])([OH])[NH][Ti]([OH])([OH])[OH] >> O=P(O)(O)[O][Ti]([OH])([OH])[O]O + [NH2][Ti]([OH])([OH])[OH]", "free_energy_at_25_C_kJ_per_mol": {"ωB97M-V": -74.1, "PBE0-D3(BJ)": -68.4, "r²SCAN-D4": -70.2, "LC-ωPBE-D3(BJ)": -73.4, "CCSD(T)": -85.6, "ωB97M-V in C-PCM": -76.3}, "energy_without_thermal_terms_by_ωB97M-V_kJ_per_mol": -77.5}, "other_saddles_or_held_points": {"about": "These are the structures' own B3LYP-D4 energies, with no thermal terms, above the reactants' complex. None is on the paths above.", "list": [{"between": ["intermediate 1", "an intermediate with the bond whole, and a new group other than water on the metal"], "is_a_saddle": true, "energy_kJ_per_mol": 23.9, "changing_bonds_ang": ["Ti–O 2.59"]}, {"between": ["an intermediate with the bond whole, and a new group other than water on the metal", "an intermediate with the bond whole, and a new group other than water on the metal"], "is_a_saddle": true, "energy_kJ_per_mol": 27.3, "changing_bonds_ang": ["O–H 1.23", "O–H 1.17"]}, {"between": ["intermediate 1", "an intermediate with the bond whole, and a new group other than water on the metal"], "is_a_saddle": true, "energy_kJ_per_mol": 30.6, "changing_bonds_ang": ["O–H 1.18", "O–H 1.25"]}, {"between": ["the reactants' complex", "an intermediate with the bond whole, and a new group other than water on the metal"], "is_a_saddle": true, "energy_kJ_per_mol": 31.3, "changing_bonds_ang": ["Ti–O 3.12"]}, {"between": ["an intermediate with the bond whole, and a new group other than water on the metal", "an intermediate with the bond whole, and a new group other than water on the metal"], "is_a_saddle": true, "energy_kJ_per_mol": 50.8, "changing_bonds_ang": ["Ti–O 2.88"]}]}, "starts_in_the_search": 7619, "series": ["Ti(OH)₂–NHTi(OH)₃, with OH or OOH on the centre, in which what changes is the number of OOH groups on the centre", "Ti(OOH)(OH)₂–NHTi(OH)₃ with each etchant"], "structures_ang": {"the separate cluster": ["O 0.306 1.453 1.541", "O -0.389 2.413 0.696", "Ti 0.699 1.477 -0.501", "O -0.212 1.579 -2.054", "O 2.331 2.186 -0.757", "N 0.823 -0.584 -0.375", "Ti -0.826 -1.591 0.425", "O -0.344 -3.295 0.944", "O -1.180 -0.556 1.719", "O -2.134 -1.607 -0.872", "H -0.382 0.675 1.721", "H -1.145 1.363 -2.215", "H 2.814 2.800 -0.179", "H 1.059 -0.968 -1.298", "H -0.162 -3.550 1.862", "H 1.618 -0.811 0.239", "H -2.877 -0.984 -0.896"], "the reactants' complex": ["O 0.244 -1.888 1.365", "O 1.564 -2.094 0.832", "Ti 0.498 -1.630 -0.671", "O 0.153 -1.026 -2.764", "O 0.218 -3.347 -1.286", "N -1.579 -1.191 -0.581", "Ti -1.992 0.865 -0.547", "O -3.614 1.076 -0.720", "O -1.160 2.694 0.093", "O -2.068 0.549 1.576", "O 0.256 0.230 2.756", "P 1.138 1.447 2.519", "O 1.996 1.620 3.856", "O 0.395 2.712 2.186", "O 2.224 1.109 1.421", "O -1.328 1.099 -2.322", "O 2.539 -1.787 -1.596", "O 0.883 0.261 -0.562", "H -1.958 1.348 -3.015", "H -0.434 -0.211 -2.773", "H -0.223 -3.650 -2.093", "H -2.021 -1.606 -1.406", "H -0.723 3.221 -0.594", "H 3.183 -1.185 -1.187", "H -2.619 1.182 2.061", "H 0.301 -1.011 1.921", "H 2.514 2.441 3.902", "H -0.554 2.708 0.906", "H 2.927 -2.673 -1.515", "H -0.281 -1.684 -3.329", "H -2.002 -1.659 0.223", "H -1.215 0.454 2.092", "H 1.762 0.767 0.567", "H 0.976 0.860 -1.316"], "saddle 1": ["O 1.015 -0.695 -2.133", "O 1.407 -1.281 -0.873", "Ti -0.006 -1.722 0.392", "O -0.953 -2.952 -1.069", "O 0.827 -2.851 1.248", "N 0.391 0.012 1.591", "Ti 0.777 1.788 0.535", "O 4.197 0.654 2.317", "O 1.311 3.075 1.411", "O -1.301 2.057 0.743", "O -2.238 -1.317 -2.678", "P -2.307 -0.078 -1.839", "O -1.671 1.189 -2.543", "O -3.862 0.294 -1.731", "O -1.702 -0.213 -0.449", "O 0.546 1.949 -1.368", "O 2.622 0.882 0.196", "O -1.842 -2.007 1.535", "H 0.930 0.270 -1.932", "H -1.445 -2.437 -1.781", "H -1.663 2.192 1.634", "H 1.192 -0.222 2.184", "H 3.971 1.340 2.966", "H 5.136 0.800 2.120", "H 0.994 2.644 -1.876", "H -0.377 -3.589 -1.520", "H 3.238 0.789 0.979", "H -0.395 0.132 2.237", "H -2.091 -2.909 1.793", "H -0.824 1.527 -2.101", "H 2.461 -0.020 -0.182", "H -1.687 1.207 0.375", "H -4.048 1.117 -1.248", "H -2.602 -1.622 1.065"], "intermediate 1": ["O 0.611 -2.140 -0.393", "O 1.527 -2.055 -1.518", "Ti 1.523 -0.312 -0.838", "O 2.958 0.604 -1.405", "O 2.776 -0.967 0.794", "N 0.170 0.268 -2.289", "Ti -1.887 0.277 -1.671", "O -2.862 0.282 -2.996", "O -1.676 -1.632 -1.247", "O -2.862 0.741 -0.082", "O -1.414 1.533 1.835", "P -0.023 0.810 1.890", "O -0.243 -0.641 2.468", "O 0.920 1.554 2.774", "O 0.460 0.671 0.423", "O 3.523 1.079 2.264", "O -2.159 -2.060 1.421", "O -1.402 2.437 -1.616", "H -0.357 -2.049 -0.804", "H 3.909 0.618 -1.220", "H 2.348 -1.594 1.398", "H -2.047 1.225 1.074", "H -2.086 2.971 -1.181", "H -2.071 -2.273 -1.856", "H -3.764 1.091 -0.122", "H -1.204 2.889 -2.452", "H 3.134 -0.223 1.372", "H 0.275 -0.335 -3.111", "H 3.984 0.853 3.086", "H 0.433 1.209 -2.597", "H -2.018 -3.005 1.582", "H -2.094 -1.950 0.440", "H 2.598 1.321 2.535", "H -0.978 -1.199 2.040"], "saddle 2": ["O 2.758 -1.148 1.134", "O 3.616 -0.274 0.353", "Ti 1.939 0.169 -0.353", "O 2.799 1.352 -1.472", "O 2.900 -0.144 3.490", "N -0.024 1.123 -1.873", "Ti -1.808 0.588 -1.363", "O -2.129 -0.553 0.249", "O -2.155 2.109 -0.382", "O -1.099 -1.279 -2.199", "O -0.765 2.617 1.853", "P 0.049 1.291 2.219", "O -0.908 0.117 2.320", "O 0.862 1.582 3.447", "O 0.998 1.073 0.973", "O 1.349 -1.354 -1.263", "O -3.103 0.616 -2.604", "O -2.289 -3.136 -0.517", "H 2.795 -0.737 2.082", "H 3.752 1.525 -1.425", "H -2.163 -1.537 0.141", "H 3.734 0.341 3.589", "H -3.179 -3.521 -0.544", "H -2.901 2.706 -0.556", "H -1.584 -2.065 -1.863", "H -1.717 -3.829 -0.149", "H 2.179 0.545 3.546", "H 0.337 0.788 -2.769", "H -0.151 -1.414 -1.897", "H 0.190 2.117 -1.783", "H -3.027 0.358 -3.538", "H -1.322 2.499 1.032", "H 1.695 -2.227 -1.015", "H -1.630 -0.298 1.137"], "the products' complex": ["O -0.564 0.919 -4.278", "O 0.289 2.051 -3.985", "Ti -0.042 1.012 -2.496", "O 1.378 -0.157 -2.081", "O 1.031 -2.459 -0.354", "N 1.636 -1.945 2.608", "Ti 0.052 -1.835 1.055", "O 1.161 0.009 0.689", "O 1.174 2.550 -1.557", "O -0.544 -3.412 1.762", "O -2.282 1.122 1.002", "P -1.470 2.132 0.223", "O -2.235 3.543 0.199", "O -0.088 2.422 0.771", "O -1.347 1.696 -1.279", "O -1.241 -0.745 -2.383", "O -1.476 -1.306 0.134", "O -0.808 -0.499 2.579", "H -1.369 0.207 2.156", "H 2.280 0.133 -2.292", "H 0.723 0.881 0.866", "H 1.256 -1.843 -1.085", "H -3.172 3.485 -0.054", "H 0.896 2.618 -0.600", "H -0.229 -0.042 3.209", "H -0.916 -1.499 -2.899", "H 2.270 -2.724 2.409", "H 1.275 -2.097 3.554", "H -0.096 -4.034 2.355", "H 2.207 -1.096 2.632", "H -1.964 -0.485 0.392", "H 2.133 2.406 -1.566", "H -1.333 -1.058 -1.426", "H 1.417 0.047 -0.260"]}, "run_times": ["search by a learned potential (OrbMol-v2) plus a model of solvation (34 atoms): 1,101 s on 32 vCPUs (AMD EPYC).", "convergence of saddles, with the descents to their ends, by B3LYP-D4 in C-PCM water, in PySCF, 13 runs (34 atoms): 1,163 to 2,787 s each on 16 vCPUs (AMD EPYC, Intel Xeon).", "relaxation of the lowest candidates by B3LYP-D4 in C-PCM water, in PySCF, 11 runs (34 atoms): 466 to 2,240 s each on 16 vCPUs (AMD EPYC, Intel Xeon).", "search by a learned potential (OrbMol-v2) plus a model of solvation, 10 runs (10 to 34 atoms): 38 to 2,997 s each on 16 vCPUs (AMD EPYC, Intel Xeon).", "vibrations by B3LYP-D4 in C-PCM water, in PySCF, 14 runs (34 atoms): 904 to 1,974 s each on 32 vCPUs (AMD EPYC, Intel Xeon).", "def2-TZVPD single points in PySCF, in four functionals in SMD water, and in ωB97M-V also in C-PCM and a vacuum, 13 runs (34 atoms): 997 to 1,852 s each on 16 vCPUs (AMD EPYC, Intel Xeon).", "relaxation of the lowest candidates by B3LYP-D4 in C-PCM water, in PySCF, 2 runs (15 to 17 atoms): 358 to 375 s each on 8 vCPUs (AMD EPYC).", "vibrations by B3LYP-D4 in C-PCM water, in PySCF, 4 runs (15 to 17 atoms): 212 to 475 s each on 16 vCPUs (AMD EPYC).", "relaxation of the lowest candidates by B3LYP-D4 in C-PCM water, in PySCF, 4 runs (8 to 17 atoms): 43 to 276 s each on 4 vCPUs (AMD EPYC, Intel Xeon).", "def2-TZVPD single points in PySCF, in four functionals in SMD water, and in ωB97M-V also in C-PCM and a vacuum, 6 runs (8 to 17 atoms): 171 to 660 s each on 4 vCPUs (AMD EPYC, Intel Xeon).", "search by a learned potential (OrbMol-v2) plus a model of solvation, 2 runs (8 to 10 atoms): 161 to 238 s each on 4 vCPUs (AMD EPYC).", "vibrations by B3LYP-D4 in C-PCM water, in PySCF, 2 runs (8 to 10 atoms): 79 to 167 s each on 4 vCPUs (AMD EPYC, Intel Xeon)."]}